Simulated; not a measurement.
{"formula": "Na2Cu2MnS4", "space_group": "C2/m", "property": "orbital make-up of the electronic states", "method": {"name": "r²SCAN, with Löwdin's projections of the states", "program": "our DFT code", "known_error": "In our tests on 61 crystals, our DFT code and VASP agreed within 0.05 eV on a centre and 1 point on a share nine times in ten, but another choice of orbitals often changes a share by 10 to 60% of itself, and typically moves a centre by 0.1 eV, or by 0.3 for an early metal's d and 0.7 for a metal's p."}, "notes": ["Our DFT code projects the states on free atoms' orbitals, made orthogonal by Löwdin's method, and our own script averages over energy, so counts and shares are approximate.", "A shell's centre is the mean energy of the middle 80% of its filled states, over all its element's atoms, and its marks are the means around their 10% and 90% points. Its count includes its share of the bonds, so a formally empty shell has one too.", "Energies are from the Fermi level, and states are counted down to −12 eV, or −17 for S 3p. A shell may have gaps between its marks, so its centre is a mean and needn't be a level. Weight in a distant band can pull a mark far out, and the centre too.", "Densities of states are of both spins, and are converged to about 5%, except beside narrow peaks and in dips. Those at the Fermi level are averaged over about 0.1 eV, so beside a steep edge they take in its tail.", "The rest of the states lies in shells that aren't named, such as most elements' outer s, or in no orbital, as between the atoms. Most metals' empty p shells aren't projected on, so their neighbours' counts and shares take in part of that weight.", "The remaining notes are on the crystal's structure and ground state.", "r²SCAN can give a metal moments that are too large, or that the real one lacks, and can choose the wrong order."], "caution": "The crystal's structure or ground state is in some doubt; see the notes after the results.", "values": {"filled_shells": {"Cu 3d": {"electrons_per_atom": 9.6, "centre_eV": -2.42, "lower_mark_eV": -4.2, "upper_mark_eV": -0.7}, "Mn 3d": {"electrons_per_atom": 5.3, "centre_eV": -3.36, "lower_mark_eV": -4.9, "upper_mark_eV": -1.5}, "S 3p": {"electrons_per_atom": 5.0, "centre_eV": -3.27, "lower_mark_eV": -5.3, "upper_mark_eV": -0.6}}, "states_at_the_fermi_level_per_eV_per_atom": 0.44, "mean_states_per_eV_per_atom_in_ranges_from_the_fermi_level": {"−1.5 to 0 eV": 0.74, "−0.3 to 0 eV": 0.58, "0 to 0.3 eV": 0.3, "0 to 1.5 eV": 0.15}, "shares_at_the_fermi_level_percent": {"S 3p": 59, "Cu 3d": 33, "Mn 3d": 4, "the rest": 3}, "states_at_the_fermi_level_per_eV_per_atom_of_its_element": {"Cu 3d": 0.66, "Mn 3d": 0.17, "S 3p": 0.59}}, "structure": {"cell": {"a": 14.225, "b": 3.542, "c": 6.842, "beta": 111.16}, "sites": [["Na", "4i", 0.133, 0, 0.5423], ["Cu", "4i", 0.3179, 0, 0.0143], ["Mn", "2a", 0, 0, 0], ["S", "4i", 0.2108, 0, 0.2087], ["S", "4i", 0.4857, 0, 0.2252]], "relaxed_in": "r²SCAN", "starting_structure": "a calculated one from the Alexandria database"}, "ground_state": {"method": "r²SCAN", "program": "our DFT code", "energy_above_hull_meV_per_atom": 43, "magnetic_order": "antiferromagnetic"}, "notes_on_the_results": {"notes": ["Within 1.5 eV of the Fermi level the density of states, per eV and atom and averaged over about 0.1 eV, is highest (1.03) at the lower end of that range. Unaveraged, it is under 0.002, as in a gap or a very light band, from about +1.08 to +1.68 eV.", "The remaining notes are on the crystal's structure and ground state.", "Against the structure on which the magnetic orders were first compared, the lowest one's relaxation strains the crystal by up to 1.0%."]}, "run_times": {"this_property": ["Our DFT code, r²SCAN single point with density of states (18 atoms, 6×6×6 k-mesh, 1,320-point k-mesh for the density of states, spin-polarised): 3.2 min on 16 vCPUs (Intel Xeon)."]}}